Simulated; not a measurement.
{"formula": "Y3Mg3AuZn2", "space_group": "P-62m", "property": "relaxed structure and formation energy", "method": {"name": "r²SCAN", "program": "dft", "known_error": "On alloys and other crystals with few anions or none in our tests, it missed measured formation enthalpies by 0.05 eV per atom and volumes by 1.5% on average. Its competing phases and elements may have used one too. Put on one zero, their energies agreed within 0.13 meV per atom in nine of ten, but about one magnetic run in fifty ended in another state."}, "notes": ["A learned potential took the relaxation's first steps, and DFT finished it. No distortion of lower symmetry was looked for, except any that an order of spins or orbitals brings, so the crystal may be unstable against one.", "The values with spin–orbit coupling rest on a further run, with no atom moved. All the others leave it out.", "The hull is built from a list of measured and predicted phases of these elements, in the same method. Most of those were relaxed by a learned potential and then loosely by DFT, which in a few left the potential's cell as it was.", "In our tests the cohesive energies of 22 transition metals missed by 0.4 eV per atom on average, and a compound carries its elements' errors in proportion.", "The states at the Fermi level are averaged over about 0.1 eV.", "The formation energy is relative to hcp Y (ferromagnetic in r²SCAN, unlike the real metal; the moments lower that metal by about 40 meV per Y atom), hcp Mg, fcc Au and hcp Zn.", "Our list of phases has no other structure of this formula, so none was compared."], "structure": {"cell": {"a": 7.505, "c": 4.186}, "sites": [["Y", "3f", 0.4113, 0, 0], ["Mg", "3g", 0.7556, 0, 0.5], ["Au", "1a", 0, 0, 0], ["Zn", "2d", "1/3", "2/3", 0.5]], "relaxed_in": "r²SCAN", "before_relaxation": {"source": "a calculated one from the Open Quantum Materials Database", "space_group": "P-62m", "cell": {"a": 7.577, "c": 4.138}, "sites": [["Y", "3f", 0.4096, 0, 0], ["Mg", "3g", 0.7523, 0, 0.5], ["Au", "1a", 0, 0, 0], ["Zn", "2d", "1/3", "2/3", 0.5]]}}, "values": {"formation_energy_eV_per_atom": -0.456, "energy_above_hull_meV_per_atom": 1, "cohesive_energy_eV_per_atom": 3.11, "band_gap_eV": 0.0, "states_at_fermi_level_per_eV_per_atom": 0.81, "unenhanced_sommerfeld_coefficient_mJ_per_K2_per_mol_of_atoms": 1.91, "density_g_per_cm3": 5.43, "volume_Å3_per_atom": 22.69, "magnetic_order": "none", "formation_energy_with_spin_orbit_eV_per_atom": -0.465, "band_gap_with_spin_orbit_eV": 0.0, "states_at_fermi_level_with_spin_orbit_per_eV_per_atom": 0.82, "dimensions_of_bonding": 3, "is_polar": false, "nearest_neighbours_Å": {"Mg–Au": 2.78, "Mg–Zn": 2.89, "Y–Zn": 3.09}, "neighbours": {"Y": "4 Zn at 3.09 Å, 1 Au at 3.09 Å and 6 Mg (2 at 3.33 and 4 at 3.41 Å)", "Mg": "2 Au at 2.78 Å, 2 Zn at 2.89 Å, 2 Mg at 3.18 Å and 6 Y (2 at 3.33 and 4 at 3.41 Å)", "Au": "6 Mg at 2.78 Å and 3 Y at 3.09 Å", "Zn": "3 Mg at 2.89 Å and 6 Y at 3.09 Å"}, "shortest_distances_of_other_pairs_Å": {"Y–Y": 3.93}, "lowest_mixture_of_other_formulas": [{"formula": "YMgZn", "space_group": "P-62m", "share_of_atoms": 0.667, "formation_energy_eV_per_atom": -0.317, "structure_is_from": "the Materials Project"}, {"formula": "YMgAu", "space_group": "P-62m", "share_of_atoms": 0.333, "formation_energy_eV_per_atom": -0.738, "structure_is_from": "the Materials Project"}], "energy_above_that_mixture_meV_per_atom": 1}, "notes_on_the_results": {"notes": ["The relaxed crystal is itself among the listed phases, one from OQMD.", "No lower state came from starting with parallel or opposed spins."]}, "run_times": {"relaxation_and_ground_state": ["The learned potential PET-MAD, first guess at the structure, which DFT may not use (9 atoms): 18 s on 4 vCPUs (AMD EPYC).", "r²SCAN single point, 10 runs (9 atoms): from 7 s (250 k-points, light settings) to 21 s (225 k-points, spin-polarised, light settings) on 4 vCPUs (AMD EPYC), summing to 2.1 min.", "r²SCAN single point, 4 runs (18 atoms, spin-polarised, light settings): from 15 s (5×5×5 k-mesh) to 42 s (180 k-points) on 16 vCPUs (AMD EPYC), summing to 2.1 min.", "r²SCAN relaxation (9 atoms, 225 k-points, 5 steps): 18 s on 4 vCPUs (AMD EPYC).", "r²SCAN single point with band energies (9 atoms, 270 k-points, bands at 120 k-points): 13 s on 16 vCPUs (AMD EPYC).", "r²SCAN single point with density of states (9 atoms, 112 k-points, 896-point k-mesh for the density of states): 19 s on 4 vCPUs (AMD EPYC).", "r²SCAN+SOC single point with density of states (9 atoms, 112 k-points, 896-point k-mesh for the density of states): 31 s on 16 vCPUs (AMD EPYC).", "Together these used 57 vCPU-minutes."]}}